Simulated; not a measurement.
{"title": "Diffusion of Ru through HfN, by N vacancies", "series": ["Guests in HfN, on the N site", "Ru in conducting nitrides, on a non-metal's site"], "method": "Plane-wave PAW DFT in our DFT code, in a neutral periodic cell of the ideal crystal, of fixed size, at 0 K, with no zero-point energy or spin–orbit coupling. The learned potential PET-OMat-S 1.0 proposed starting structures, and gives none of the values. r²SCAN relaxed them with quicker settings: a 2×2×2 k-mesh, a smearing of 0.2 eV, coarser grids, larger cores for a host's late metals, and plane waves that fade out around 390 eV. r²SCAN's energies are single points at those structures, on a 6×6×6 mesh (interpolated from a coarser one) with that cutoff at 510 eV and a search for lower electronic and magnetic states, and are extrapolated from a smearing of 0.1 eV to none. PBEsol, RPBE and optB86b-vdW gave single points on the coarse mesh, with spin only where r²SCAN has moments and with those structures stretched to each one's own lattice, and take r²SCAN's correction for the mesh. HSE06 did likewise at r²SCAN's lattice, for r²SCAN's lowest form and highest saddle alone, though a hybrid on so coarse a mesh is unreliable in a conductor.", "search": "The potential found 5 forms and tried 61 paths between them. r²SCAN then made 6 relaxations, screened the saddles that could matter by single points, and made 5 climbing-image elastic bands, from bent starts. No saddle's vibrations were calculated. The search allows one vacancy, within 5.8 Å of the guest, and at most one host atom on a wrong site, so it leaves out clusters of vacancies. This is diffusion through the perfect lattice, while in a real film grain boundaries are often much faster.", "definitions": "The migration barrier is the highest saddle of the lowest path found on which the guest can travel without end, over the defect's lowest form. The pair has to travel as a whole, so the vacancy must also get round the guest, or leave it and come back. A binding energy is positive where the two attract. The activation energies are the highest saddle over the lone guest on its site, with and without the cost of making the vacancy, and hold at low temperature while few guests are paired. But where a vacancy costs less than the binding energy, most guests on these sites are paired in equilibrium, so the one with equilibrium vacancies counts from the pair, and equals the migration barrier. Clusters aren't allowed for. A guest that prefers another sort of site has to pay that difference too. A removed host atom goes to a reservoir at either of two limits. Each is where the host meets that pure element (hexagonal close-packed Hf; N₂ gas) or, if that comes first, where the other element's vacancies cost nothing. Each method has its own limits, which are named as in r²SCAN. These are outer bounds, which ignore antisites, the host's other compounds and any that the guest would form. A relaxation volume is by how much the defect would swell a free crystal, and directions are on the conventional cell's three axes.", "known_errors": "Against measurements, the main method's activation energies with equilibrium vacancies, taken at a pure element's chemical potential or midway between the two and not at these records' narrower limits, were 51% off on average (2.25 eV, and at worst 101% too high, for Mo in MoSi₂) for 10 cases in TiC, ZrC, NbC, NiAl, MoSi₂, TiSi₂, CoSi₂ and TiN, and 9 were too high. That misses our mark for the values. The other functionals erred alike. The cell's size and the search's limits explain a part. The rest, which wasn't tested, is probably that real samples are off stoichiometry, and diffuse by clusters of defects or along boundaries. So diffusion in a real film may be many decades faster. The barrier wasn't checked apart from the other terms. In tests, a final mesh 1.6 times as dense moved 9 barriers by 0.01 eV on average (0.4% of their size, and 0.03 eV at most), and 21 vacancies' formation energies by 0.03 eV on average (1.4% of their size, and 0.13 eV at most). Cells of twice the size moved 14 barriers by 0.09 eV on average (3.0% of their size, and 0.39 eV at most), and 12 vacancies' formation energies by 0.07 eV on average (2.3% of their size, and 0.29 eV at most). VASP in our DFT code's place moved 7 barriers by 0.01 eV on average (0.3% of their size, and 0.02 eV at most), and 4 vacancies' formation energies by 0.01 eV on average (0.3% of their size, and 0.02 eV at most). The search can miss a lower path or form. Of 53 routes that a test searched again, twice as hard and with other potentials, 4 ended with a saddle or a resting form over 0.1 eV lower, and 2 with one that much higher, by up to 23% of the barrier. Binding energies are less sure in proportion. The denser mesh moved 7 of them by 0.03 eV on average (9% of their size, and 0.06 eV at most), and the larger cells moved 10 by 0.04 eV (10%, and 0.14 eV at most).", "host": {"name": "HfN", "structure": "rock salt", "space_group": "Fm-3m (225)", "r²SCAN lattice constants, Å": [4.526, 4.526, 4.526], "r²SCAN bulk modulus, GPa": 282, "supercell": "128 sites, at least 12.8 Å from their images", "formation energy, eV per atom": {"r²SCAN": -1.88, "PBEsol": -1.88, "RPBE": -1.46, "optB86b-vdW": -1.88}, "r²SCAN mean Bader charges, e": {"Hf": 2.02, "N": -2.02}, "r²SCAN chemical potentials, in eV from the pure elements'": {"Hf-rich (where N vacancies cost nothing)": {"Hf": -0.43, "N": -3.33}, "N-rich (where Hf vacancies cost nothing)": {"Hf": -1.31, "N": -2.44}}}, "values": {"migration barrier, eV": {"r²SCAN": 3.11, "PBEsol": 3.15, "RPBE": 2.81, "optB86b-vdW": 3.12, "HSE06": 3.11}, "vacancy's formation energy, eV": {"against pure N": {"r²SCAN": 3.33, "PBEsol": 3.4, "RPBE": 2.54, "optB86b-vdW": 3.44}, "Hf-rich (where N vacancies cost nothing)": {"r²SCAN": 0.0, "PBEsol": 0.0, "RPBE": 0.0, "optB86b-vdW": 0.0}, "N-rich (where Hf vacancies cost nothing)": {"r²SCAN": 0.89, "PBEsol": 1.9, "RPBE": 0.77, "optB86b-vdW": 1.66}}, "activation energy with equilibrium vacancies, eV": {"Hf-rich (where N vacancies cost nothing)": {"r²SCAN": 3.11, "PBEsol": 3.15, "RPBE": 2.81, "optB86b-vdW": 3.12}, "N-rich (where Hf vacancies cost nothing)": {"r²SCAN": 3.96, "PBEsol": 5.0, "RPBE": 3.55, "optB86b-vdW": 4.76}}, "binding energy of the lowest pair, eV": {"r²SCAN": 0.04, "PBEsol": 0.04, "RPBE": 0.03, "optB86b-vdW": 0.02}, "activation energy at a fixed concentration of vacancies, eV": {"r²SCAN": 3.07, "PBEsol": 3.11, "RPBE": 2.78, "optB86b-vdW": 3.1}, "r²SCAN binding energy of a pair 5.54 Å apart, eV": 0.0, "the path's highest hop that moves the guest": {"in which": "the guest moves 2.95 Å", "its top over the lowest pair, eV": {"r²SCAN": 1.95, "PBEsol": 1.98, "RPBE": 1.87, "optB86b-vdW": 1.99}}, "directions": "That barrier is for travel in all three dimensions.", "agreement": "r²SCAN, PBEsol, RPBE and optB86b-vdW put the migration barrier from 2.81 to 3.15 eV, a spread of 11% of r²SCAN's value."}, "rates": {"about": "Each is log₁₀ of a rate in s⁻¹, as ν exp(−E/kT) with that functional's energy. ν is 17 THz, the frequency in a sine-shaped well of the limiting hop's r²SCAN height, length and mass. That leaves out the entropy and the number of equivalent hops, which can add two or more decades, and an error of 0.1 eV is 0.75 decades at 400 °C.", "one pair's passages over the highest saddle": {"100 °C": {"r²SCAN": -28.8, "PBEsol": -29.3, "RPBE": -24.8, "optB86b-vdW": -29.0}, "400 °C": {"r²SCAN": -10.1, "PBEsol": -10.3, "RPBE": -7.8, "optB86b-vdW": -10.2}, "800 °C": {"r²SCAN": -1.4, "PBEsol": -1.6, "RPBE": 0.0, "optB86b-vdW": -1.5}}}, "the lowest form, in r²SCAN": {"form": "The guest is on a site of N, 0.13 Å from its centre. Empty site: N (3.1 Å from the guest).", "guest's nearest atoms' distances, Å": {"Hf": [2.39, 2.39, 2.41, 2.41, 2.47, 2.47]}, "guest's Bader charge, e": -2.12, "guest's Bader volume, Å³": 20.4, "guest's moment, μB": 0.0, "relaxation volume, Å³": 15.9, "atoms around the guest (x y z from it, Å)": "Hf 0.00 -0.13 2.39; Hf 0.00 2.39 -0.14; Hf -2.41 -0.10 -0.10; Hf 2.41 -0.10 -0.10; Hf 0.00 -2.46 -0.10; Hf 0.00 -0.10 -2.46; N -2.32 -0.11 2.22; N -2.32 2.22 -0.11; N 2.33 -0.11 2.22; N 2.33 2.22 -0.11; N 0.00 -2.40 2.23; N 0.00 2.23 -2.40; N 2.31 -2.39 -0.09; N 2.30 -0.09 -2.39; N -2.31 -2.39 -0.09; N -2.31 -0.09 -2.39; N 0.00 -2.39 -2.39"}, "the highest saddle, in r²SCAN": {"on a hop in which": "an atom of N moves 1.96 Å", "that atom's nearest atoms' distances, Å": {"Hf": [1.99, 2.03, 2.07], "Ru": [2.05], "N": [2.55]}, "guest's nearest atoms' distances, Å": {"N": [2.05], "Hf": [2.38, 2.4, 2.43, 2.43, 2.5, 2.5]}, "guest's Bader charge, e": -1.65, "guest's Bader volume, Å³": 18.5, "guest's moment, μB": 0.0, "relaxation volume, Å³": 22.0, "atoms around the guest (x y z from it, Å)": "N 1.32 1.41 0.69; Hf -0.04 -0.10 -2.38; Hf -2.40 -0.08 0.02; Hf 0.04 -0.05 2.42; Hf -0.02 -2.43 0.01; Hf -0.18 2.49 -0.04; Hf 2.50 -0.16 0.03; N -0.05 2.25 -2.29; N 2.27 -0.07 -2.28; N -2.34 -0.09 2.31; N -2.35 -0.06 -2.30; N -2.40 2.25 -0.02; N -0.02 -2.36 2.33; N -0.01 -2.39 -2.30; N 2.30 -2.40 0.01; N -2.34 -2.39 0.02; N 2.36 -0.17 2.40"}, "path": {"about": "Energies here are r²SCAN's with the quicker settings, over form A, which is the lowest with the final ones. These hops can be repeated without end, and each round advances the guest by 1.6 Å along [1 0 1] on average.", "forms": {"A": {"energy, eV": 0.0, "form": "The guest is on a site of N, 0.13 Å from its centre. Empty site: N (3.1 Å from the guest)."}, "B": {"energy, eV": 2.78, "form": "The guest is on a site of N, 0.06 Å from its centre. Empty or shared sites: N (3.2 Å from the guest), N (3.2 Å from the guest). An atom of N (2.0 Å from the guest) lies off the sites, 1.99 Å from an atom of Hf."}}, "hops": [{"from": "A", "to": "B", "in which": "an atom of N moves 1.96 Å", "top, eV": 3.1}, {"from": "B", "to": "A", "in which": "an atom of N moves 1.96 Å", "top, eV": 3.1}, {"from": "A", "to": "A", "in which": "the guest moves 2.95 Å", "top, eV": 1.92}]}, "run_times": ["r²SCAN relaxation of the perfect supercell, in our DFT code (128 atoms): 129 s on 16 vCPUs (AMD EPYC).", "r²SCAN single points at the full cutoff, on the fine mesh with a search for lower electronic states, and on the coarse mesh, in our DFT code, 5 runs (127 to 128 atoms): 49 to 65 s each on one H100.", "single points in PBEsol, RPBE, optB86b-vdW, in our DFT code, 4 runs (127 to 128 atoms): 206 to 1,717 s each on 8 vCPUs (AMD EPYC).", "relaxations of a reference crystal or molecule in each functional, in our DFT code, 8 runs (2 atoms): 8 to 22 s each on 8 vCPUs (AMD EPYC).", "a search for forms and paths with the learned potential PET-OMat-S 1.0, which only proposes structures (127 atoms): 763 s on 8 vCPUs (AMD EPYC).", "a stretch of the search for the lowest path, which is many r²SCAN relaxations and elastic bands, in our DFT code, 2 runs (127 atoms): 371 to 3,668 s each on 16 vCPUs (AMD EPYC).", "r²SCAN single points at the full cutoff, on the fine mesh with a search for lower electronic states, and on the coarse mesh, in our DFT code, 2 runs (127 atoms): 1,575 to 1,600 s each on 32 vCPUs (AMD EPYC 9755, Intel Xeon).", "single points in HSE06, in our DFT code (127 atoms): 85 s on one H200.", "a search for single sites' forms with the learned potential PET-OMat-S 1.0, which only proposes structures, 2 runs (127 to 128 atoms): 168 to 258 s each on 4 vCPUs (AMD EPYC, Intel Xeon).", "r²SCAN relaxations of one site, in our DFT code, 2 runs (127 to 128 atoms): 124 to 380 s each on 8 vCPUs (AMD EPYC)."]}